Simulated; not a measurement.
{"formula": "Ac2CdMnO6", "space_group": "C2/m", "property": "magnetic ground state among collinear orders", "method": {"name": "r²SCAN+U (U = 1.7 eV on Mn)", "program": "dft", "known_error": "On oxides and halides with a U in our tests, it told rightly whether a magnet has a net moment or is an antiferromagnet in 158 of 184, missed measured ordered moments by 0.3 μB on average, and gave an order to 10 of 11 that really have none."}, "notes": ["The moments are spins alone, and a site's is that within a sphere whose radius is about 0.4 of its atom's shortest bond.", "The values with spin–orbit coupling rest on a further run, with no atom moved and the spins started along c. All the others leave it out.", "In our tests on oxides, the gap in r²SCAN with a U missed measured ones by 0.5 eV on average, and was about as often too wide as too narrow."], "caution": "Some of these results are doubtful; see the notes after them.", "values": {"magnetic_order": "antiferromagnetic", "kind_of_order_is_decided_in_this_method": true, "net_moment_μB_per_formula_unit": 0.0, "site_moments_μB": {"Mn": [2.64, -2.64]}, "with_spin_orbit": {"sizes_of_spin_moments_μB": {"Mn": 2.64}}, "without_it_on_the_same_k_points": {"sizes_of_spin_moments_μB": {"Mn": 2.64}}, "list_of_orders": [{"order": "the ground state's order (spins opposed in all of the Mn–Mn pairs at 5.69 Å, half at 5.71 Å, half at 5.80 Å and none at 5.83 Å)", "energy_meV_per_magnetic_atom": -1.9}, {"order": "spins opposed in none of the Mn–Mn pairs at 5.69 Å, none at 5.71 Å, all at 5.80 Å and all at 5.83 Å", "energy_meV_per_magnetic_atom": -1.4}, {"order": "spins opposed in all of the Mn–Mn pairs at 5.69 Å, half at 5.71 Å, half at 5.80 Å and all at 5.83 Å", "energy_meV_per_magnetic_atom": -1.2}, {"order": "parallel spins", "energy_meV_per_magnetic_atom": 0}]}, "structure": {"cell": {"a": 9.891, "b": 5.69, "c": 5.835, "beta": 124.79}, "sites": [["Cd", "2a", 0, 0, 0], ["Mn", "2d", 0, 0.5, 0.5], ["Ac", "4i", 0.2475, 0, 0.7395], ["O", "4i", 0.2721, 0, 0.1909], ["O", "8j", 0.0469, 0.265, 0.3207]], "relaxed_in": "r²SCAN+U (U = 1.7 eV on Mn)", "starting_structure": "a calculated one from the Alexandria database"}, "ground_state": {"method": "r²SCAN+U", "program": "dft", "energy_above_hull_meV_per_atom": 0}, "notes_on_the_results": {"notes": ["By their coarse meshes of k-points, the list's energies can be several meV off.", "Spins are opposed in all of the Mn–Mn pairs at 5.69 Å and in half at 5.71 Å. The spins form alternating (110) layers, 4.7 Å apart.", "This is the lowest state found from seven collinear starts. The list's distances and energies, per Mn, are from rougher runs with fewer k-points, on the structure relaxed from parallel spins. With the full k-points, and relaxed only where that promised a gain, this state lies 2.0 meV per Mn below parallel spins. Relaxing this order promised next to no gain, so its structure is the one to which the parallel start relaxed. The list leaves out further states, from +0.2 up."]}}